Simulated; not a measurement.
{"formula": "FeAs2", "space_group": "Pnnm", "property": "point defect", "of": {"defect": "C on As's site"}, "method": {"name": "r²SCAN supercell at one k-point, searched from several starting structures in PBEsol, corrected for its size, and set against HSE06's band edges", "program": "VASP 6.6.1, with our DFT code for the band edges and the permittivity, and pydefect 0.10.1 for the correction", "known_error": "Twenty-four acceptors' levels were 0.26 eV from measured ones on average, and mostly too deep; formation energies were 0.5 eV off for Schottky and Frenkel pairs, nearly all in halides, and a like calculation of neutral oxygen vacancies was 0.8 eV off."}, "notes": ["Charges from +3 to −1 were calculated, in a supercell of 48 atoms whose images lie 9.8 Å apart. There, at one mean-value k-point, away from Γ, VASP relaxed 23 defect structures with PBEsol, and then, with r²SCAN, the best at each charge that the defect held. A relaxation stops, often at its first step in the second functional, once it is predicted to gain under 4 meV more in the first or 8 meV in the second, and that gain is counted. One that runs out of steps may have up to 50 meV left. The size correction (after Kumagai and Oba) uses a static permittivity of 31 to 42 by axis."], "caution": "Some of these results are doubtful; see the notes after them.", "structure": {"cell": {"a": 5.25, "b": 5.966, "c": 2.873}, "sites": [["Fe", "2a", 0, 0, 0], ["As", "4g", 0.1787, 0.363, 0]], "relaxed_in": "r²SCAN", "starting_structure": "a measured one from the Crystallography Open Database"}, "values": {"host_band_gap_eV": 1.31, "stable_charges": [2, 1, 0, -1], "further_charges_may_be_stable": true, "transition_levels": [{"charges": "+2/+1", "above_valence_band_eV": 0.48, "below_conduction_band_eV": 0.82}, {"charges": "+1/0", "above_valence_band_eV": 0.62, "below_conduction_band_eV": 0.69}, {"charges": "0/-1", "above_valence_band_eV": 1.27, "below_conduction_band_eV": 0.04}], "formation_energy_with_fermi_level_at_valence_band_top_eV": {"+2": 2.27, "+1": 2.76, "0": 3.38, "-1": 4.65}, "formation_energy_with_fermi_level_in_mid_gap_eV": 3.38, "growth_for_these_energies": {"favours_the_defect": "most", "chemical_potentials_from_elements_at_0_K_eV": {"C": 0.0, "As": -0.19}, "in_equilibrium_with": ["elemental C", "solid FeAs from the Materials Project"]}, "unpaired_electrons": {"+2": 3, "+1": null, "0": null, "-1": 0}}, "ground_state": {"method": "r²SCAN", "program": "our DFT code", "energy_above_hull_meV_per_atom": 0, "magnetic_order": "none"}, "notes_on_the_results": {"notes": ["Aligned by the mean electrostatic potential, HSE06's valence-band top lies 0.37 eV below r²SCAN's, and its conduction-band bottom 0.46 eV above r²SCAN's, whose gap is 0.48 eV with the supercell's settings. Unless it is said below, a deep level stays put while those edges move, so its depth changes by that edge's shift.", "At a charge of −1, it has 3 Fe at 2.15 to 2.26 Å and 3 As at 2.16 to 2.84 Å, where As had 3 Fe at 2.36 Å and 3 As at 2.49 to 2.87 Å. At a charge of 0, with three unpaired electrons and 76% of the atoms' spin on three Fe, it has 2 Fe at 1.86 Å and 3 As at 2.08 to 2.93 Å, where As had 3 Fe at 2.36 Å and 3 As at 2.49 to 2.87 Å (of which 1 Fe is now 3.24 Å away), and lies 0.8 Å off the site. At a charge of +1, with two unpaired electrons and 69% of the atoms' spin on four Fe, it has 2 Fe at 1.86 Å and 3 As at 2.05 to 2.95 Å, where As had 3 Fe at 2.36 Å and 3 As at 2.49 to 2.87 Å (of which 1 Fe is now 3.27 Å away), and lies 0.8 Å off the site. At a charge of +2, with three unpaired electrons and 56% of the atoms' spin on four Fe, it has 2 Fe at 1.86 Å and 3 As at 2.04 to 2.96 Å, where As had 3 Fe at 2.36 Å and 3 As at 2.49 to 2.87 Å (of which 1 Fe is now 3.25 Å away), and lies 0.8 Å off the site. At a charge of +3, with two unpaired electrons and 44% of the atoms' spin on five Fe, it has 3 Fe at 1.89 to 2.00 Å and 2 As at 2.80 to 2.96 Å, where As had 3 Fe at 2.36 Å and 3 As at 2.49 to 2.87 Å (of which 1 As is now 3.35 Å away), and lies 0.6 Å off the site.", "The spin isn't settled, since with no unpaired electrons the charge of +1 lies only about 0.01 eV higher than with two; and with one unpaired electron the charge of 0 lies only about 0.01 eV higher than with three. Not every starting structure settled in the search for a distortion that traps a hole at a charge of −1, so a lower state at a charge of 0 may have been missed.", "At a charge of +3 the last hole lies on the host, is repelled by the defect, and is bound by less than the valence-band top moves from r²SCAN to HSE06, so that charge isn't counted. Whether a charge more positive than +2 is stable isn't known, since that turns on an energy that this method can't give.", "These numbers aren't settled, and are only for information. With the Fermi level at the valence-band top, the formation energy came out at 1.99 eV at a charge of +3. Counted from the valence-band top, the runs put the level (+3/+2) at 0.28 eV.", "The level (0/−1) lies inside r²SCAN's own conduction band, and would leave the gap if it moved with that edge to HSE06's. The level (0/−1) lies so near the conduction-band bottom that the charge −1 may not be stable. The charge +1 is stable by only 0.07 eV, which is within this method's error, so it may not be stable at all. Each charge's spin was chosen at a k-point that splits degenerate levels, and in PBEsol unless another came close there, so a higher one may be the true one. Only the nearest neighbours are listed, so longer bonds may be left out. HSE06 may make the gap of a non-magnetic compound of Fe far too wide, as it does pyrite's by over 1 eV, so levels may lie nearer one edge or both than is given. The edges' error also passes into the formation energies of charged states, and of those with a shallow or localised carrier.", "The remaining notes are on the crystal's structure and ground state.", "At its size, the gap in r²SCAN is typically 20 to 40% too narrow, by our tests, and can be under half the real one."]}, "run_times": {"this_property": ["Our DFT code, r²SCAN single point (6 atoms, 108 k-points): 5 s on 4 vCPUs (AMD EPYC).", "Our DFT code, HSE06 single point with band energies (6 atoms, 250 k-points, bands at 5 k-points): 1.9 min on 16 vCPUs (AMD EPYC).", "Our DFT code, r²SCAN single point with band energies (6 atoms, 250 k-points, bands at 4 k-points): 8 s on 4 vCPUs (AMD EPYC).", "Our DFT code, r²SCAN DFPT Γ-point phonons, permittivity and Born charges with their ground state (6 atoms, 440 k-points, further k-points of its own for the field's response): 33 s on 16 vCPUs (AMD EPYC).", "pydefect, finite-size charge corrections, 30 runs: 2 to 3 s each on 4 vCPUs (AMD EPYC), summing to 62 s.", "Its runs, timed or not, include those on the perfect crystal, and any on an element, but not those behind its hull of competing phases."]}}